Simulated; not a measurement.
{"formula": "Sc5Ga3", "space_group": "P6_3/mcm", "property": "relaxed structure and ground state", "method": {"name": "PBEsol", "program": "VASP 6.6.1", "in_general": "The crystal is relaxed with density functional theory in VASP, a plane-wave PAW code, using PBEsol, a GGA functional, with spin. DFT starts from a learned potential's guess (PET-MAD or PET-OMat) where that lies near the starting structure, and from the starting structure too where the guess goes far. A few collinear magnetic orders are tried wherever a moment survives, and the relaxation keeps the starting symmetry unless such an order lowers it. All this is at 0 K, for perfectly ordered crystals, without zero-point energy, spin–orbit coupling, a Hubbard U or long-range dispersion forces. VASP gives the energies, forces and stresses, and our own optimiser moves the atoms and the cell, with the stress corrected for the finite cutoff."}, "structure": {"cell": {"a": 8.013, "c": 5.858}, "sites": [["Sc", "4d", "1/3", "2/3", 0], ["Sc", "6g", 0.2411, 0, 0.25], ["Ga", "6g", 0.6004, 0, 0.25]], "relaxed_in": "PBEsol", "starting_structure": "a calculated one from the Materials Project", "before_relaxation": {"space_group": "P6_3/mcm", "cell": {"a": 8.092, "c": 5.948}, "sites": [["Sc", "4d", "1/3", "2/3", 0], ["Sc", "6g", 0.2447, 0, 0.25], ["Ga", "6g", 0.603, 0, 0.25]]}}, "values": {"volume_Å3_per_atom": 20.36, "density_g_per_cm3": 4.42, "formation_energy_eV_per_atom": -0.548, "band_gap_eV": 0.0, "magnetic_order": "none"}, "notes_on_the_results": {"notes": ["Relaxed Sc₅Ga₃: space group P6_3/mcm, 16 atoms in the primitive cell, 20.36 Å³ per atom, 4.42 g/cm³", "Neighbours: Sc1 has 6 Ga at 2.85 Å and 8 Sc (2 at 2.93 and 6 at 3.43 Å). Sc2 has 5 Ga (2 at 2.79, 1 at 2.88 and 2 at 3.19 Å) and 10 Sc (2 at 3.35, 4 at 3.43 and 4 at 3.51 Å). Ga has 9 Sc at 2.79 to 3.19 Å. The shortest Ga–Ga distance is 3.34 Å.", "Formation energy: −0.548 eV per atom, from hcp Sc (space group P6_3/mmc) and α-Ga (space group Cmce).", "Magnetism: no moments. No lower state came from starting with parallel or opposed spins.", "Band gap (PBEsol): none, so it is a metal. The density of states at the Fermi level, averaged over about 0.1 eV, is 1.28 per eV per atom."]}, "run_times": {"this_calculation": ["The learned potential PET-MAD, first guess at the structure, which DFT may not use (16 atoms): 12 s on 4 vCPUs (Intel Xeon).", "VASP, PBEsol single point, 10 runs (16 atoms): from 42 s (96 k-points, light settings) to 3.3 min (96 k-points, spin-polarised, light settings) on 32 vCPUs, summing to 19 min.", "The learned potential PET-OMat, finite-difference Hessian to precondition DFT's relaxation (16 atoms): 10 s on 4 vCPUs (AMD EPYC).", "VASP, PBEsol relaxation (16 atoms, 80 k-points, 5 steps): 3.3 min on 32 vCPUs (Intel Xeon).", "VASP, PBEsol single point with band energies (16 atoms, 175 k-points, bands at 64 k-points): 4.7 min on 32 vCPUs (Intel Xeon).", "Together these used 14 vCPU-hours."]}}